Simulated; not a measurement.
{"formula": "AlOCl", "space_group": "Pmmn", "property": "spin–orbit splittings at the band edges", "method": {"name": "r²SCAN with spin–orbit coupling", "program": "dft", "known_error": "In our tests on 11 semiconductors with no atom heavier than tellurium, r²SCAN's split-off energies were typically 5% under the measured ones (in Carrier and Wei, arXiv:cond-mat/0403409), while its gaps are usually too narrow, and its spin splittings have had only one test against measurement (Sakano et al., arXiv:1205.3005)."}, "notes": ["The bands, and so the gap, were made self-consistent with spin–orbit coupling, with no atom moved.", "The crystal has an inversion, which with time reversal keeps every level twofold, so no band's spins are split.", "Coordinates of k are in the reciprocal axes of the conventional cell.", "The remaining notes are on the crystal's structure and ground state.", "The gap in r²SCAN+rVV10 is typically 20 to 30% too narrow, by our tests."], "values": {"r²SCAN_gap_without_the_coupling_eV": 6.7, "r²SCAN_gap_with_the_coupling_eV": 6.7, "valence_top_at": "near k = (0.42, 0, 0.5)", "conduction_bottom_at": "Γ", "valence_spin_splitting_meV": 0, "valence_spin_splitting_coefficient_α_eV_Å": 0, "conduction_spin_splitting_meV": 0, "conduction_spin_splitting_coefficient_α_eV_Å": 0}, "structure": {"origin_choice": 2, "cell": {"a": 3.142, "b": 3.612, "c": 7.787}, "sites": [["Al", "2a", 0.25, 0.25, 0.1056], ["O", "2b", 0.25, 0.75, 0.0496], ["Cl", "2b", 0.25, 0.75, 0.6797]], "relaxed_in": "r²SCAN+rVV10", "starting_structure": "a calculated one from the Materials Project"}, "ground_state": {"method": "r²SCAN+rVV10", "program": "dft", "energy_above_hull_meV_per_atom": 5, "magnetic_order": "none"}, "notes_on_the_results": {"notes": ["Without the coupling, neither edge is a threefold level that lies clear of the other bands, so no split-off energy is given.", "The remaining notes are on the crystal's structure and ground state.", "An estimate puts this formula's other structure higher. It rests on a stored DFT result in the DFT code's r²SCAN, shifted by a fit to the scale of the DFT code's r²SCAN+rVV10. Only the shift depends on a structure that a learned potential relaxed."]}, "run_times": {"this_property": ["r²SCAN single point, 2 runs (6 atoms): 5 s (100 k-points) and 7 s (400 k-points) on 4 vCPUs (AMD EPYC).", "r²SCAN single point with band energies, 2 runs (6 atoms, 100 k-points): 5 s (bands at 16 k-points) and 7 s (bands at 130 k-points) on 4 vCPUs (AMD EPYC).", "r²SCAN+SOC single point with band energies (6 atoms, 100 k-points, with a search for the band edges over many further k-points): 6 s on 16 vCPUs (AMD EPYC).", "Together these used 3.2 vCPU-minutes."]}}